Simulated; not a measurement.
{"formula": "HgCo(CO3)2", "space_group": "R-3", "property": "electric field gradients and quadrupole couplings", "method": {"name": "r²SCAN+U (U = 2.3 eV on Co)", "program": "dft", "known_error": "These runs use the DFT code's usual PAW data, as the ground state did."}, "notes": ["The gradients are for atoms at rest. Vzz is the tensor's principal value of largest size. A coupling is the size of eQVzz/h, for the isotope's tabulated quadrupole moment Q (Stone, IAEA, INDC(NDS)-0833, 2021).", "Spin–orbit coupling is left out, which can move the gradients at and beside Hg. In our tests it moved some heavy elements' by next to nothing, and Bi's in Bi₂Se₃ by over half.", "We haven't compared a gradient at Hg with measurement, so the known error doesn't cover it.", "The gradients are those of the magnetic state, whose order, uneven filling of the orbitals or slight distortion can give a site a gradient or an asymmetry that the structure's symmetry forbids. Where it makes a site's atoms differ, the largest is given. An NQR line leaves out the hyperfine field of that order, which would split it.", "The remaining notes are on the crystal's structure and ground state.", "In our tests on oxides, the gap in r²SCAN with a U missed measured ones by 0.5 eV on average, and was about as often too wide as too narrow.", "r²SCAN+U can choose the wrong magnetic order, or give one to a crystal that really has none."], "caution": "Some of these results are doubtful; see the notes after them.", "structure": {"cell": {"a": 4.852, "c": 15.811}, "sites": [["Hg", "3a", 0, 0, 0], ["Co", "3b", 0, 0, 0.5], ["C", "6c", 0, 0, 0.2427], ["O", "18f", 0.0296, 0.2785, 0.2433]], "relaxed_in": "r²SCAN+U (U = 2.3 eV on Co)", "starting_structure": "a calculated one from the Alexandria database"}, "values": {"sites": {"Hg": {"Vzz_1e21_V_per_m2": -6.29, "asymmetry": 0.0, "Vzz_axis": "along c", "isotope": "201Hg", "quadrupole_coupling_size_MHz": 58.9, "highest_NQR_line_MHz": 29.4}, "Co": {"Vzz_1e21_V_per_m2": 10.0, "asymmetry": 0.01, "isotope": "59Co", "quadrupole_coupling_size_MHz": 102, "highest_NQR_line_MHz": 21.8}, "C": {"Vzz_1e21_V_per_m2": 3.29, "asymmetry": 0.0}, "O": {"Vzz_1e21_V_per_m2": -11.7, "asymmetry": 0.97, "isotope": "17O", "quadrupole_coupling_size_MHz": 7.25, "highest_NQR_line_MHz": 1.93}}}, "ground_state": {"method": "r²SCAN+U", "program": "dft", "energy_above_hull_meV_per_atom": 0, "magnetic_order": "antiferromagnetic"}, "notes_on_the_results": {"notes": ["Where the asymmetry is near 1, Vzz's sign and axis say little.", "The remaining notes are on the crystal's structure and ground state.", "The electrons with a U may settle in several states, and this is the lowest that a search found in this cell."]}, "run_times": {"this_property": ["r²SCAN+U single point with electric field gradients (20 atoms, 256 k-points, spin-polarised): 62 s on 16 vCPUs (Intel Xeon)."]}}